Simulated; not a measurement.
{"formula": "Sr2CuAl2", "space_group": "Immm", "property": "orbital make-up of the electronic states", "method": {"name": "r²SCAN, with Löwdin's projections of the states", "program": "our DFT code", "known_error": "In our tests on 61 crystals, our DFT code and VASP agreed within 0.05 eV on a centre and 1 point on a share nine times in ten, but another choice of orbitals often changes a share by 10 to 60% of itself, and typically moves a centre by 0.1 eV, or by 0.3 for an early metal's d and 0.7 for a metal's p."}, "notes": ["Our DFT code projects the states on free atoms' orbitals, made orthogonal by Löwdin's method, and our own script averages over energy, so counts and shares are approximate.", "A shell's centre is the mean energy of the middle 80% of its filled states, over all its element's atoms, and its marks are the means around their 10% and 90% points. Its count includes its share of the bonds, so a formally empty shell has one too.", "Energies are from the Fermi level, and states are counted down to −12 eV, or −17 for Al 3p. A shell may have gaps between its marks, so its centre is a mean and needn't be a level. Weight in a distant band can pull a mark far out, and the centre too.", "Densities of states are of both spins, and are converged to about 5%, except beside narrow peaks and in dips. Those at the Fermi level are averaged over about 0.1 eV, so beside a steep edge they take in its tail.", "The rest of the states lies in shells that aren't named, such as most elements' outer s, or in no orbital, as between the atoms. Most metals' empty p shells aren't projected on, so their neighbours' counts and shares take in part of that weight.", "The empty d shell of Sr is projected on for the shares, and not for the counts.", "The d shell of Sr is wide enough to take in part of the neighbours' states, so its weight at the Fermi level can be too high."], "structure": {"cell": {"a": 4.509, "b": 5.558, "c": 10.468}, "sites": [["Sr", "4i", 0, 0, 0.3089], ["Cu", "2b", 0, 0.5, 0.5], ["Al", "4g", 0, 0.2363, 0]], "relaxed_in": "r²SCAN", "starting_structure": "a calculated one from the Alexandria database"}, "values": {"filled_shells": {"Cu 3d": {"electrons_per_atom": 9.8, "centre_eV": -3.0, "lower_mark_eV": -3.4, "upper_mark_eV": -2.6}, "Al 3p": {"electrons_per_atom": 2.9, "centre_eV": -1.99, "lower_mark_eV": -4.9, "upper_mark_eV": -0.4}}, "states_at_the_fermi_level_per_eV_per_atom": 0.6, "mean_states_per_eV_per_atom_in_ranges_from_the_fermi_level": {"−1.5 to 0 eV": 0.55, "−0.3 to 0 eV": 0.58, "0 to 0.3 eV": 0.54, "0 to 1.5 eV": 0.64}, "shares_at_the_fermi_level_percent": {"Sr 4d": 51, "Al 3p": 34, "Cu 3d": 2, "the rest": 13}, "states_at_the_fermi_level_per_eV_per_atom_of_its_element": {"Sr 4d": 0.76, "Cu 3d": 0.074, "Al 3p": 0.5}}, "ground_state": {"method": "r²SCAN", "program": "our DFT code", "energy_above_hull_meV_per_atom": 101, "magnetic_order": "none"}, "notes_on_the_results": {"notes": ["Within 1.5 eV of the Fermi level the density of states, per eV and atom and averaged over about 0.1 eV, is highest (0.79) at +1.45 eV. Within 1.5 eV of the Fermi level it is lowest (0.50) at −0.40 eV."]}, "run_times": {"this_property": ["Our DFT code, r²SCAN single point with density of states, 2 runs (5 atoms, 9×9×9 k-mesh, 16×16×16 k-mesh for the density of states): 26 to 41 s each on 16 vCPUs (Intel Xeon).", "Of these, the runs added for the analysis of the shells (methods run: r²SCAN) used 11 vCPU-minutes.", "Of these, the runs added for the analysis of the Fermi level (methods run: r²SCAN) used 6.9 vCPU-minutes.", "A calculation may also rest on runs that weren't added for it."]}}